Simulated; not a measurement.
{"formula": "CsRbPdSe2", "space_group": "Imm2", "property": "refractive index and optical absorption", "method": {"name": "r²SCAN+rVV10 by independent particles, moved to HSE06's gap, without excitons, local fields, phonons or spin–orbit coupling", "program": "dft", "known_error": "In our tests on 54 crystals with direct gaps over 1.2 eV, it missed the refractive index measured below the gap by 3% on average, while Abbe numbers were about a quarter too high, and absorption near the edge was often only half the measured."}, "notes": ["The onsets share the error of HSE06's gap. In our tests on nine compounds of Pd, Pt or Ir without moments, none an oxide, fluoride or chloride, HSE06 missed the measured gap by 0.3 eV on average, either way.", "Coordinates of k are in the reciprocal axes of the conventional cell."], "caution": "The crystal's structure or ground state is in some doubt; see the notes after the results.", "structure": {"cell": {"a": 3.815, "b": 7.721, "c": 10.326}, "sites": [["Cs", "2a", 0, 0, 0], ["Rb", "2a", 0, 0, 0.3875], ["Pd", "2b", 0, 0.5, 0.192], ["Se", "4d", 0, 0.2098, 0.6915]], "relaxed_in": "r²SCAN+rVV10", "starting_structure": "a calculated one from the Open Quantum Materials Database"}, "values": {"refractive_index_at_long_wavelengths": 2.38, "electronic_permittivity": 5.68, "refractive_index_at_589_nm": 2.66, "refractive_index_at_589_nm_by_polarisation": {"along a": 3.16, "along b": 2.61, "along c": 2.12}, "birefringence_at_long_wavelengths": 0.672, "birefringence_at_589_nm": 1.037, "abbe_number": null, "onset_of_direct_absorption_at_1_per_μm_eV": 2.56, "onset_above_band_gap_eV": 0.74, "onset_of_direct_absorption_at_10_per_μm_eV": 2.96, "direct_absorption_at_589_nm_per_μm": 0, "efficiency_of_an_ideal_solar_cell_0.5_μm_thick_by_direct_absorption_percent": 7.8}, "ground_state": {"method": "r²SCAN+rVV10", "program": "dft", "energy_above_hull_meV_per_atom": 8, "magnetic_order": "none"}, "notes_on_the_results": {"notes": ["Every transition is moved up by 0.87 eV, which makes the least direct gap 2.46 eV, as in HSE06. The band gap in HSE06 is 1.82 eV, and without phonons nothing is absorbed between the two.", "The transition across r²SCAN+rVV10's least direct gap, at the zone-boundary point k = (0.5, 0.5, 0.5), is forbidden or nearly so: its Kane energy 2|p|²/m is under 0.01 eV. The first transition at that point whose mean Kane energy is 1 eV or more lies 2.05 eV higher.", "The polarisations' onsets lie close together: their spread, from where one reaches 1 per μm to where all do, is 0.05 eV.", "Up to 9 eV, the mean ε₂, smoothed by 0.1 eV, has peaks of 9.4 at 3.3 eV, 5.7 at 6.1 eV and 3.7 at 8.4 eV.", "The mean index rises by 0.4141 from 656 to 486 nm, for an Abbe number of 4.0, which doesn't count, since the crystal absorbs at or near those wavelengths.", "Sunlight (AM1.5G) offers 19.2 mA/cm² above the band gap of 1.82 eV, of which a film 500 nm thick on a mirror, with no reflection at its front, absorbs 5.7 by direct transitions. With only the radiative loss of a perfect absorber with that gap, a film's efficiency would be 7.8%. With so indirect a gap a real film also absorbs with a phonon's help, as silicon does, and could be far more efficient.", "The remaining notes are on the crystal's structure and ground state.", "At its size, the gap in r²SCAN+rVV10 is typically 20 to 40% too narrow, by our tests, and can be under half the real one."]}, "run_times": {"this_property": ["HSE06 single point with band energies (5 atoms, 135 k-points, bands at 8 k-points): 19 s on 16 vCPUs (AMD EPYC).", "r²SCAN+rVV10 single point with independent-particle optics (5 atoms, 135 k-points, 67 bands, k·p interpolation between the k-points): 38 s on 4 vCPUs (AMD EPYC).", "r²SCAN+rVV10 single point with independent-particle optics (5 atoms, 135 k-points, 1 k-point for the optics, 16 empty bands): 30 s on 4 vCPUs (Intel Xeon).", "Together these used 9.6 vCPU-minutes."]}}